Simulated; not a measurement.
{"formula": "Sr3AlP3", "space_group": "Cmce", "property": "point defect", "of": {"defect": "Sr vacancy", "site": ["Sr", "8f", 0, 0.1688, 0.1529]}, "method": {"name": "r²SCAN+rVV10 supercell at one k-point, searched from several starting structures in PBEsol, corrected for its size, and set against HSE06's band edges", "program": "VASP 6.6.1, with our DFT code for the band edges and the permittivity, and pydefect 0.10.1 for the correction", "known_error": "This sort of defect wasn't checked systematically, but donors' levels deeper than 0.1 eV were 0.4 eV from measured ones on average, and anion vacancies' 0.6 eV, and localised holes were up to 0.8 eV too deep; formation energies were 0.5 eV off for Schottky and Frenkel pairs, nearly all in halides, and a like calculation of neutral oxygen vacancies was 0.8 eV off."}, "notes": ["Charges from +4 to −2 were calculated, in a supercell of 56 atoms whose images lie 9.9 Å apart. There, at one mean-value k-point, away from Γ, VASP relaxed 37 defect structures with PBEsol, and then, with r²SCAN+rVV10, the best at each charge that the defect held. A relaxation stops, often at its first step in the second functional, once it is predicted to gain under 4 meV more in the first or 8 meV in the second, and that gain is counted. One that runs out of steps may have up to 50 meV left. The size correction (after Kumagai and Oba) uses a static permittivity of 14.5 to 16.3 by axis. Of two sites it is on the one that is lowest at a charge of −2, by 0.22 eV in PBEsol. Its other charges were started only there, and on another site its levels may differ.", "At a charge of 0 or above, the vacancy's holes can bond the anions around it in many ways. So further starting structures brought those anions together, or moved one towards the empty site. The most promising new structures, if any, were also relaxed in r²SCAN+rVV10, and count where it finds them clearly lower. A still lower one isn't ruled out.", "The remaining notes are on the crystal's structure and ground state.", "The gap in r²SCAN+rVV10 is typically 20 to 30% too narrow, by our tests."], "caution": "Some of these results are doubtful; see the notes after them.", "values": {"host_band_gap_eV": 1.79, "stable_charges": null, "transition_levels": [{"charges": "0/-1", "above_valence_band_eV": null, "below_conduction_band_eV": null}, {"charges": "-1/-2", "above_valence_band_eV": 0.69, "below_conduction_band_eV": 1.1, "kind": "hole localised at the defect"}], "formation_energy_with_fermi_level_at_valence_band_top_eV": {"0": null, "-1": 3.37, "-2": 4.07}, "formation_energy_with_fermi_level_in_mid_gap_eV": 2.27, "growth_for_these_energies": {"favours_the_defect": "most", "chemical_potentials_from_elements_at_0_K_eV": {"Sr": -1.91}, "in_equilibrium_with": ["solid Sr₃Al₂P₄ from the Materials Project", "solid SrP from the Materials Project"]}, "opposite_growth": {"chemical_potentials_from_elements_at_0_K_eV": {"Sr": -0.58}, "in_equilibrium_with": ["solid Sr₃P₂ from the Materials Project", "solid SrAl₄ from the Materials Project"], "adds_to_formation_energy_eV": 1.33}, "unpaired_electrons": {"-1": 1, "-2": 0}, "capture_of_a_carrier": {"charge_before": -1, "captures": "electron", "zero_phonon_line_eV": 1.1, "relaxation_energy_eV": 0.34, "mean_phonon_energy_meV": 28, "huang_rhys_factor": 12.1, "classical_barrier_to_nonradiative_capture_eV": 0.42, "emission_peak_if_radiative_eV": 0.76, "emission_width_at_300_K_eV": 0.33}}, "structure": {"cell": {"a": 18.642, "b": 6.435, "c": 12.372}, "sites": [["Sr", "8f", 0, 0.1688, 0.1529], ["Sr", "16g", 0.1772, 0.1848, 0.8684], ["Al", "8d", 0.4159, 0, 0], ["P", "8f", 0, 0.2075, 0.4003], ["P", "16g", 0.1576, 0.2004, 0.6189]], "relaxed_in": "r²SCAN+rVV10", "starting_structure": "a calculated one from the Alexandria database"}, "ground_state": {"method": "r²SCAN+rVV10", "program": "our DFT code", "energy_above_hull_meV_per_atom": 0, "magnetic_order": "none"}, "notes_on_the_results": {"notes": ["Aligned by the mean electrostatic potential, HSE06's valence-band top lies 0.29 eV below r²SCAN+rVV10's, and its conduction-band bottom 0.12 eV above r²SCAN+rVV10's, whose gap is 1.39 eV with the supercell's settings. Unless it is said below, a deep level stays put while those edges move, so its depth changes by that edge's shift.", "At the level (−1/−2) the hole is localised on a single P (one with 1 Al and 5 Sr neighbours). Its energy is taken from the orbital that it empties, in the distorted cell with that orbital filled, since r²SCAN would spread it out, and moves with the valence-band top from r²SCAN to HSE06.", "At a charge of −2, its 6 nearest P (at first 3.04 to 3.53 Å away) move about 0.1 Å outwards, and its 2 nearest Al (at first 3.25 Å away) move about 0.2 Å inwards. At a charge of +2, one P atom nearby moves 2.7 Å, and then has 2 P at 2.22 to 2.30 Å and 1 Al at 2.54 Å. At a charge of +4, one P atom nearby moves 3.1 Å, into the empty site, and then has 3 P at 2.30 Å. At a charge of −1 the defect has the localised hole. 52% of its orbital is on one P, with 18% on another P nearby. The first P's bond to Al, of 2.35 Å, lengthens by 0.01 Å, and its 5 bonds to Sr, of 3.05 to 3.22 Å, lengthen by between 0.02 and 0.13 Å.", "At a charge of −1 the defect can capture an electron from the conduction-band bottom, which frees 1.10 eV. The atoms then move, by 2.4 amu^½ Å in mass-weighted distance, and give 0.34 eV to phonons, so the emission peaks at 0.76 eV. Of that relaxation, 0.12 eV is the correction for the cell's size, mostly for the ions' polarisation beyond it. The motion and its forces are only those within the cell. By the forces that set off that motion, the phonons' mean energy is 28 meV, and so the Huang–Rhys factor is 12. That makes the band 0.23 eV wide at half its height in the cold, and 0.33 eV at 300 K. The two states' parabolas cross 0.42 eV up, which is the classical barrier to capture without light. Any error in HSE06's gap passes into these energies. Stiff modes rule the phonons' mean energy, so the Huang–Rhys factor is a lower bound. In our tests in GaN, this method's emission peaks were 0.15 to 0.9 eV too low.", "These further numbers aren't settled. States at a charge of +1 and 0 aren't counted, since this method can't put a further, loosely held hole on the same footing as the trapped first one. If they are counted, then by r²SCAN+rVV10's own states, at +4, +3, +2, +1, 0, −1 and −2, without the trapped one, (+2/0) lies 0.23 eV above the valence-band top, (0/−2) lies 0.40 eV above the valence-band top, the metastable (+2/+1) lies 0.45 eV above the valence-band top and the metastable (0/−1) lies 0.47 eV above the valence-band top. A carrier in a wide orbital is counted from its band edge there, and moves with it from r²SCAN to HSE06. The energy of so spread a hole depends on the cell. At its one k-point, the perfect crystal's highest filled level lies 0.19 eV below the valence-band top.", "Whether a charge more positive than 0 is stable isn't known, since that turns on an energy that this method can't give.", "These numbers aren't settled, and are only for information. The charges that came out stable are +4, +2, −1 and −2. With the Fermi level at the valence-band top, the formation energy came out at 2.48 eV at a charge of +4, 2.86 eV at +3, 2.81 eV at +2 and 3.32 eV or less at 0. A bound isn't a run's energy, but that of the next charge with a weakly bound carrier added. Counted from the valence-band top, the runs put the level (+4/+2) at 0.17 eV and the level (+2/−1) at 0.19 eV.", "At a charge of +4 it has in effect become P on Sr's site beside a vacancy of P. No barrier to that change was calculated, so a plain vacancy may persist, with other levels. Only the nearest neighbours are listed, so longer bonds may be left out.", "The remaining notes are on the crystal's structure and ground state.", "Learned potentials relaxed some other structures of this formula and put them higher, and DFT didn't calculate them, so one may still be lower."]}, "run_times": {"this_property": ["Our DFT code, r²SCAN single point (28 atoms, 12 k-points): 15 s on 4 vCPUs (AMD EPYC).", "Our DFT code, r²SCAN single point (28 atoms, 48 k-points): 19 s on 16 vCPUs (AMD EPYC).", "Our DFT code, r²SCAN single point with band energies (28 atoms, 12 k-points, bands at 31 k-points): 17 s on 16 vCPUs (AMD EPYC).", "Our DFT code, r²SCAN single point with band energies (28 atoms, 12 k-points, bands at 4 k-points): 19 s on 4 vCPUs (AMD EPYC).", "Our DFT code, HSE06 single point (28 atoms, 12 k-points): 90 s on 32 vCPUs (AMD EPYC).", "Our DFT code, r²SCAN single point with band energies (28 atoms, 45 k-points, bands at 4 k-points): 10 s on 16 vCPUs (AMD EPYC).", "Our DFT code, r²SCAN DFPT Γ-point phonons, permittivity and Born charges with their ground state (28 atoms, 45 k-points, further k-points of its own for the field's response): 3.6 min on 16 vCPUs (AMD EPYC).", "pydefect, finite-size charge corrections, 38 runs: 2 to 4 s each on 4 vCPUs, summing to 1.8 min.", "Its runs, timed or not, include those on the perfect crystal, and any on an element, but not those behind its hull of competing phases."]}}